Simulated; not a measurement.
{"formula": "ZnGeAsP", "space_group": "Cc", "property": "point defect", "of": {"defect": "Ge on Zn's site"}, "method": {"name": "r²SCAN supercell at one k-point, searched from several starting structures in PBEsol, corrected for its size, and set against HSE06's band edges", "program": "VASP 6.6.1, with our DFT code for the band edges and the permittivity, and pydefect 0.10.1 for the correction"}, "notes": ["Charges from +2 to 0 were calculated, in a supercell of 48 atoms whose images lie 10.3 Å apart. There, at one mean-value k-point, away from Γ, VASP relaxed eleven defect structures with PBEsol, and then, with r²SCAN, the best at each charge that the defect held. A relaxation stops, often at its first step in the second functional, once it is predicted to gain under 4 meV more in the first or 8 meV in the second, and that gain is counted. One that runs out of steps may have up to 50 meV left. The size correction (after Kumagai and Oba) uses a static permittivity of 13.3 to 13.7 by axis.", "Only the nearest neighbours are listed, so longer bonds may be left out.", "The remaining notes are on the crystal's structure and ground state.", "The gap in r²SCAN is typically 20 to 30% too narrow, by our tests."], "caution": "Some of these results are doubtful; see the notes after them.", "values": {"host_band_gap_eV": 1.61, "stable_charges": [2, 1, 0], "further_charges_may_be_stable": true, "transition_levels": [{"charges": "+2/+1", "above_valence_band_eV": 0.92, "below_conduction_band_eV": 0.68}, {"charges": "+1/0", "above_valence_band_eV": 1.19, "below_conduction_band_eV": 0.42}], "formation_energy_with_fermi_level_at_valence_band_top_eV": {"+2": -0.13, "+1": 0.79, "0": 1.98}, "formation_energy_with_fermi_level_in_mid_gap_eV": 1.48, "growth_for_these_energies": {"favours_the_defect": "most", "chemical_potentials_from_elements_at_0_K_eV": {"Ge": 0.0, "Zn": -0.67}, "in_equilibrium_with": ["solid ZnGeAs₂ from the Materials Project", "solid GeAs from the Materials Project"]}, "opposite_growth": {"chemical_potentials_from_elements_at_0_K_eV": {"Ge": -0.17, "Zn": -0.2}, "in_equilibrium_with": ["solid ZnGeP₂ from the Materials Project", "solid ZnP₂ from the Materials Project", "solid Zn₃P₂ from the Materials Project"], "adds_to_formation_energy_eV": 0.64}, "unpaired_electrons": {"+2": 0, "+1": 1, "0": 0}, "capture_of_a_carrier": {"charge_before": 1, "captures": "hole", "zero_phonon_line_eV": 0.92, "relaxation_energy_eV": 0.16, "mean_phonon_energy_meV": 28, "huang_rhys_factor": 5.7, "classical_barrier_to_nonradiative_capture_eV": 0.93, "emission_peak_if_radiative_eV": 0.77, "emission_width_at_300_K_eV": 0.22}}, "structure": {"cell": {"a": 7.87, "b": 7.863, "c": 6.72, "beta": 125.5}, "sites": [["Zn", "4a", 0, 0.1345, 0], ["Ge", "4a", 0.0136, 0.3798, 0.5001], ["As", "4a", 0.1341, 0.1245, 0.7501], ["P", "4a", 0.1317, 0.3781, 0.2505]], "relaxed_in": "r²SCAN", "starting_structure": "a calculated one from the Open Quantum Materials Database"}, "ground_state": {"method": "r²SCAN", "program": "our DFT code", "energy_above_hull_meV_per_atom": 3, "magnetic_order": "none"}, "notes_on_the_results": {"notes": ["Aligned by the mean electrostatic potential, HSE06's valence-band top lies 0.23 eV below r²SCAN's, and its conduction-band bottom 0.21 eV above r²SCAN's, whose gap is 1.17 eV with the supercell's settings. Unless it is said below, a deep level stays put while those edges move, so its depth changes by that edge's shift.", "At a charge of +2, it has 2 P at 2.38 Å and 2 As at 2.46 Å, where Zn had 2 P at 2.36 Å and 2 As at 2.45 Å. At a charge of +1, with one unpaired electron and 50% of the atoms' spin on one Ge, one As and one P, it has 2 P at 2.45 Å and 2 As at 2.52 Å, where Zn had 2 P at 2.36 Å and 2 As at 2.45 Å. At a charge of 0, it has 2 P at 2.47 Å and 2 As at 2.53 to 2.56 Å, where Zn had 2 P at 2.36 Å and 2 As at 2.45 Å.", "These energies put the crystal 3 meV per atom above its competing phases of other formulas, which is within the functional's error, so it is taken as level with them, which narrows the chemical potentials' range or fixes them.", "At a charge of +1 the defect can capture a hole from the valence-band top, which frees 0.92 eV. The atoms then move, by 2.1 amu^½ Å in mass-weighted distance, and give 0.16 eV to phonons, so the emission peaks at 0.77 eV. By the forces that set off that motion, the phonons' mean energy is 28 meV, and so the Huang–Rhys factor is 5.7. That makes the band 0.16 eV wide at half its height in the cold, and 0.22 eV at 300 K. The two states' parabolas cross 0.93 eV up, which is the classical barrier to capture without light. Any error in HSE06's gap passes into these energies. Stiff modes rule the phonons' mean energy, so the Huang–Rhys factor is a lower bound. In our tests in GaN, this method's emission peaks were 0.15 to 0.9 eV too low.", "No run was made at a negative charge, since the search stops where PBEsol shows no level of the defect's own for more electrons, so such a state isn't ruled out.", "With the Fermi level less than 0.07 eV above the valence-band top its energy is below zero, so it would form until it had pushed the Fermi level back."], "on_the_method": {"known_error": "This sort of defect wasn't checked systematically, but donors' levels deeper than 0.1 eV were 0.4 eV from measured ones on average, and anion vacancies' 0.6 eV; formation energies were 0.5 eV off for Schottky and Frenkel pairs, nearly all in halides, and a like calculation of neutral oxygen vacancies was 0.8 eV off."}}, "run_times": {"this_property": ["Our DFT code, r²SCAN single point (8 atoms, 60 k-points): 8 s on 4 vCPUs (AMD EPYC).", "Our DFT code, HSE06 single point with band energies (8 atoms, 100 k-points, bands at 3 k-points): 98 s on 16 vCPUs (AMD EPYC).", "Our DFT code, r²SCAN single point with band energies (8 atoms, 128 k-points, bands at 4 k-points): 13 s on 4 vCPUs (AMD EPYC).", "Our DFT code, r²SCAN DFPT Γ-point phonons, permittivity and Born charges with their ground state (8 atoms, 128 k-points, 432-point k-mesh for the density and further k-points of its own for the field's response): 1.7 min on 16 vCPUs (AMD EPYC).", "pydefect, finite-size charge corrections, 10 runs: 2 to 3 s each on 4 vCPUs (AMD EPYC), summing to 22 s.", "Its runs, timed or not, include those on the perfect crystal, and any on an element, but not those behind its hull of competing phases."]}}